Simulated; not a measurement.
{"series": "A molecule breaks one of a surface atom's bonds (the proton's relay: none; the surface: α-cristobalite SiO₂(101) with 4.9 single silanols per nm²; the site: 1; the bond: to *O (a back bond); the atom's end groups: (SH); the atom's bonds to the solid: 3)", "what_changes": "the etchant", "about": "These values are gathered from the members' own records, and the series may have further members that aren't given here. A pair of members is compared in the methods that have both. The methods disagree on it if two put it in opposite orders, each by more than any stated margin, and it's otherwise too close to tell if one is within that margin. Signs are counted likewise. A percentage is null where the mean size is within the margin. Agreement between methods doesn't show that they're right.", "quantities": [{"quantity": "the barrier from the lowest earlier minimum on the surface to the saddle, in eV", "methods_and_checks": ["Plane-wave PAW DFT on slabs in VASP 6.6.1, with no zero-point terms. A learned potential proposed the structures, r²SCAN+rVV10 converged them, and any other method is a single point on those. Where 17 saddles from the same search were set against experiments, mostly for small molecules on silicon and metals, r²SCAN+rVV10's energy from the gas was off by 0.38 eV on average (70% of their mean size), and too low in 16. Against seven measured activation energies of eliminations from silanes, halodisilanes and germanes in the gas, r²SCAN+rVV10 with zero-point terms was off by 0.18 eV on average (8%), and missed our mark on the changes between like reactions (0.28 eV off, or about 100% of their mean size). On those molecules ωB97M-V (7%) and CCSD(T) (5%) met our marks. The highest step of one atom's removal didn't predict the measured activation energies of eight whole etches of Si and SiO₂, and missed our mark. Three of those, all by halogens or their atoms, had a stage for which no path to a stable product was found, and the other five were off by 0.8 eV on average (about 80%). These checks, and any counts of repeated searches, are from calculations in our DFT code, another code. The quickest 26 of 28 steps that were searched afresh in both codes had the same sort of outcome, though in one a search found only a part of the path. Their r²SCAN+rVV10 barriers and other energies differed by a mean 0.018 eV (under 2%), and by at most 0.05 eV but for two reaction energies (0.13 and 0.28 eV), whose searches probably found different products. The other 2 weren't compared. RPBE has no dispersion term, so can put a state that dispersion binds, as it does a large adsorbed molecule, far too high. The methods' agreement is therefore also counted without it. A value “on a cluster” is a hybrid's on the slab, corrected to the named method on a cluster that is cut from it, and so isn't independent of that hybrid's."], "members": [{"member": "HCl", "r²SCAN+rVV10": 1.81, "HSE06-D3(BJ)": 1.85, "rev-vdW-DF2": 1.74, "RPBE": 1.89}, {"member": "HF", "note": "Its own record lists a doubt. It counts from an adsorbed form off the path, in which the gas lies 5.1 Å from the nearest of the surface's reacting atoms, and 0.49 eV of it in r²SCAN+rVV10 is only the rise from there to the path's start.", "r²SCAN+rVV10": 1.53, "HSE06-D3(BJ)": 1.61, "rev-vdW-DF2": 1.5, "RPBE": 1.67}, {"member": "H₂O", "r²SCAN+rVV10": 1.94, "CCSD(T) on a cluster": 2.14, "HSE06-D3(BJ)": 2.02, "rev-vdW-DF2": 1.87, "RPBE": 2.08, "ωB97M-V on a cluster": 2.05}], "agreement": {"margin": 0.03, "all methods but RPBE and CCSD(T) on a cluster and ωB97M-V on a cluster": {"on_each_member's_sign": {"agree": 3, "disagree": 0}, "on_each_pair's_order": {"agree": 3, "disagree": 0}}, "all methods": {"on_each_member's_sign": {"agree": 3, "disagree": 0}, "on_each_pair's_order": {"agree": 3, "disagree": 0}}, "HSE06-D3(BJ) against r²SCAN+rVV10": {"on_each_member's_sign": {"agree": 3, "disagree": 0}, "on_each_pair's_order": {"agree": 3, "disagree": 0}, "mean_difference": 0.0667, "mean_absolute_difference_as_percent_of_the_mean_size": 3.8, "mean_absolute_difference_in_changes_between_members_as_percent_of_their_mean_size": 9.8}, "rev-vdW-DF2 against r²SCAN+rVV10": {"on_each_member's_sign": {"agree": 3, "disagree": 0}, "on_each_pair's_order": {"agree": 3, "disagree": 0}, "mean_difference": -0.0567, "mean_absolute_difference_as_percent_of_the_mean_size": 3.2, "mean_absolute_difference_in_changes_between_members_as_percent_of_their_mean_size": 9.8}, "RPBE against r²SCAN+rVV10": {"on_each_member's_sign": {"agree": 3, "disagree": 0}, "on_each_pair's_order": {"agree": 3, "disagree": 0}, "mean_difference": 0.12, "mean_absolute_difference_as_percent_of_the_mean_size": 6.8, "mean_absolute_difference_in_changes_between_members_as_percent_of_their_mean_size": 14.6}}}, {"quantity": "the largest rise on the whole way from the reactants to the products, any desorption included, in eV", "methods_and_checks": ["Plane-wave PAW DFT on slabs in VASP 6.6.1, with no zero-point terms. A learned potential proposed the structures, r²SCAN+rVV10 converged them, and any other method is a single point on those. Where 17 saddles from the same search were set against experiments, mostly for small molecules on silicon and metals, r²SCAN+rVV10's energy from the gas was off by 0.38 eV on average (70% of their mean size), and too low in 16. Against seven measured activation energies of eliminations from silanes, halodisilanes and germanes in the gas, r²SCAN+rVV10 with zero-point terms was off by 0.18 eV on average (8%), and missed our mark on the changes between like reactions (0.28 eV off, or about 100% of their mean size). On those molecules ωB97M-V (7%) and CCSD(T) (5%) met our marks. The highest step of one atom's removal didn't predict the measured activation energies of eight whole etches of Si and SiO₂, and missed our mark. Three of those, all by halogens or their atoms, had a stage for which no path to a stable product was found, and the other five were off by 0.8 eV on average (about 80%). These checks, and any counts of repeated searches, are from calculations in our DFT code, another code. The quickest 26 of 28 steps that were searched afresh in both codes had the same sort of outcome, though in one a search found only a part of the path. Their r²SCAN+rVV10 barriers and other energies differed by a mean 0.018 eV (under 2%), and by at most 0.05 eV but for two reaction energies (0.13 and 0.28 eV), whose searches probably found different products. The other 2 weren't compared. RPBE has no dispersion term, so can put a state that dispersion binds, as it does a large adsorbed molecule, far too high. The methods' agreement is therefore also counted without it. A value “on a cluster” is a hybrid's on the slab, corrected to the named method on a cluster that is cut from it, and so isn't independent of that hybrid's."], "members": [{"member": "HCl", "r²SCAN+rVV10": 1.81, "HSE06-D3(BJ)": 1.85, "rev-vdW-DF2": 1.74, "RPBE": 1.89}, {"member": "HF", "note": "Its own record lists a doubt. It counts from an adsorbed form off the path, in which the gas lies 5.1 Å from the nearest of the surface's reacting atoms, and 0.49 eV of it in r²SCAN+rVV10 is only the rise from there to the path's start.", "r²SCAN+rVV10": 1.53, "HSE06-D3(BJ)": 1.61, "rev-vdW-DF2": 1.5, "RPBE": 1.67}, {"member": "H₂O", "r²SCAN+rVV10": 1.94, "CCSD(T) on a cluster": 2.14, "HSE06-D3(BJ)": 2.02, "rev-vdW-DF2": 1.87, "RPBE": 2.08, "ωB97M-V on a cluster": 2.05}], "agreement": {"margin": 0.03, "all methods but RPBE and CCSD(T) on a cluster and ωB97M-V on a cluster": {"on_each_member's_sign": {"agree": 3, "disagree": 0}, "on_each_pair's_order": {"agree": 3, "disagree": 0}}, "all methods": {"on_each_member's_sign": {"agree": 3, "disagree": 0}, "on_each_pair's_order": {"agree": 3, "disagree": 0}}, "HSE06-D3(BJ) against r²SCAN+rVV10": {"on_each_member's_sign": {"agree": 3, "disagree": 0}, "on_each_pair's_order": {"agree": 3, "disagree": 0}, "mean_difference": 0.0667, "mean_absolute_difference_as_percent_of_the_mean_size": 3.8, "mean_absolute_difference_in_changes_between_members_as_percent_of_their_mean_size": 9.8}, "rev-vdW-DF2 against r²SCAN+rVV10": {"on_each_member's_sign": {"agree": 3, "disagree": 0}, "on_each_pair's_order": {"agree": 3, "disagree": 0}, "mean_difference": -0.0567, "mean_absolute_difference_as_percent_of_the_mean_size": 3.2, "mean_absolute_difference_in_changes_between_members_as_percent_of_their_mean_size": 9.8}, "RPBE against r²SCAN+rVV10": {"on_each_member's_sign": {"agree": 3, "disagree": 0}, "on_each_pair's_order": {"agree": 3, "disagree": 0}, "mean_difference": 0.12, "mean_absolute_difference_as_percent_of_the_mean_size": 6.8, "mean_absolute_difference_in_changes_between_members_as_percent_of_their_mean_size": 14.6}}}, {"quantity": "the saddle's energy from the gas, in eV", "methods_and_checks": ["Plane-wave PAW DFT on slabs in VASP 6.6.1, with no zero-point terms. A learned potential proposed the structures, r²SCAN+rVV10 converged them, and any other method is a single point on those. Where 17 saddles from the same search were set against experiments, mostly for small molecules on silicon and metals, r²SCAN+rVV10's energy from the gas was off by 0.38 eV on average (70% of their mean size), and too low in 16. Against seven measured activation energies of eliminations from silanes, halodisilanes and germanes in the gas, r²SCAN+rVV10 with zero-point terms was off by 0.18 eV on average (8%), and missed our mark on the changes between like reactions (0.28 eV off, or about 100% of their mean size). On those molecules ωB97M-V (7%) and CCSD(T) (5%) met our marks. The highest step of one atom's removal didn't predict the measured activation energies of eight whole etches of Si and SiO₂, and missed our mark. Three of those, all by halogens or their atoms, had a stage for which no path to a stable product was found, and the other five were off by 0.8 eV on average (about 80%). These checks, and any counts of repeated searches, are from calculations in our DFT code, another code. The quickest 26 of 28 steps that were searched afresh in both codes had the same sort of outcome, though in one a search found only a part of the path. Their r²SCAN+rVV10 barriers and other energies differed by a mean 0.018 eV (under 2%), and by at most 0.05 eV but for two reaction energies (0.13 and 0.28 eV), whose searches probably found different products. The other 2 weren't compared. RPBE has no dispersion term, so can put a state that dispersion binds, as it does a large adsorbed molecule, far too high. The methods' agreement is therefore also counted without it. A value “on a cluster” is a hybrid's on the slab, corrected to the named method on a cluster that is cut from it, and so isn't independent of that hybrid's."], "members": [{"member": "HCl", "r²SCAN+rVV10": 1.31, "CCSD(T) on a cluster": 1.52, "HSE06-D3(BJ)": 1.35, "rev-vdW-DF2": 1.28, "RPBE": 1.72, "ωB97M-V on a cluster": 1.39}, {"member": "HF", "note": "Its own record lists a doubt.", "r²SCAN+rVV10": 0.76, "CCSD(T) on a cluster": 1.01, "HSE06-D3(BJ)": 0.88, "rev-vdW-DF2": 0.8, "RPBE": 1.23, "ωB97M-V on a cluster": 0.88}, {"member": "H₂O", "r²SCAN+rVV10": 1.18, "CCSD(T) on a cluster": 1.42, "HSE06-D3(BJ)": 1.29, "rev-vdW-DF2": 1.18, "RPBE": 1.67, "ωB97M-V on a cluster": 1.32}], "agreement": {"margin": 0.03, "all methods but CCSD(T) on a cluster and RPBE and ωB97M-V on a cluster": {"on_each_member's_sign": {"agree": 3, "disagree": 0}, "on_each_pair's_order": {"agree": 3, "disagree": 0}}, "all methods": {"on_each_member's_sign": {"agree": 3, "disagree": 0}, "on_each_pair's_order": {"agree": 3, "disagree": 0}}, "HSE06-D3(BJ) against r²SCAN+rVV10": {"on_each_member's_sign": {"agree": 3, "disagree": 0}, "on_each_pair's_order": {"agree": 3, "disagree": 0}, "mean_difference": 0.09, "mean_absolute_difference_as_percent_of_the_mean_size": 8.3, "mean_absolute_difference_in_changes_between_members_as_percent_of_their_mean_size": 14.5}, "rev-vdW-DF2 against r²SCAN+rVV10": {"on_each_member's_sign": {"agree": 3, "disagree": 0}, "on_each_pair's_order": {"agree": 3, "disagree": 0}, "mean_difference": 0.00333, "mean_absolute_difference_as_percent_of_the_mean_size": 2.2, "mean_absolute_difference_in_changes_between_members_as_percent_of_their_mean_size": 12.7}, "CCSD(T) on a cluster against r²SCAN+rVV10": {"on_each_member's_sign": {"agree": 3, "disagree": 0}, "on_each_pair's_order": {"agree": 3, "disagree": 0}, "mean_difference": 0.233, "mean_absolute_difference_as_percent_of_the_mean_size": 21.5, "mean_absolute_difference_in_changes_between_members_as_percent_of_their_mean_size": 7.3}, "RPBE against r²SCAN+rVV10": {"on_each_member's_sign": {"agree": 3, "disagree": 0}, "on_each_pair's_order": {"agree": 3, "disagree": 0}, "mean_difference": 0.457, "mean_absolute_difference_as_percent_of_the_mean_size": 42.2, "mean_absolute_difference_in_changes_between_members_as_percent_of_their_mean_size": 14.5}, "ωB97M-V on a cluster against r²SCAN+rVV10": {"on_each_member's_sign": {"agree": 3, "disagree": 0}, "on_each_pair's_order": {"agree": 3, "disagree": 0}, "mean_difference": 0.113, "mean_absolute_difference_as_percent_of_the_mean_size": 10.5, "mean_absolute_difference_in_changes_between_members_as_percent_of_their_mean_size": 10.9}}}, {"quantity": "the adsorption energy, in eV", "methods_and_checks": ["Plane-wave PAW DFT on slabs in VASP 6.6.1, with no zero-point terms. A learned potential proposed the structures, r²SCAN+rVV10 converged them, and any other method is a single point on those. Where 17 saddles from the same search were set against experiments, mostly for small molecules on silicon and metals, r²SCAN+rVV10's energy from the gas was off by 0.38 eV on average (70% of their mean size), and too low in 16. Against seven measured activation energies of eliminations from silanes, halodisilanes and germanes in the gas, r²SCAN+rVV10 with zero-point terms was off by 0.18 eV on average (8%), and missed our mark on the changes between like reactions (0.28 eV off, or about 100% of their mean size). On those molecules ωB97M-V (7%) and CCSD(T) (5%) met our marks. The highest step of one atom's removal didn't predict the measured activation energies of eight whole etches of Si and SiO₂, and missed our mark. Three of those, all by halogens or their atoms, had a stage for which no path to a stable product was found, and the other five were off by 0.8 eV on average (about 80%). These checks, and any counts of repeated searches, are from calculations in our DFT code, another code. The quickest 26 of 28 steps that were searched afresh in both codes had the same sort of outcome, though in one a search found only a part of the path. Their r²SCAN+rVV10 barriers and other energies differed by a mean 0.018 eV (under 2%), and by at most 0.05 eV but for two reaction energies (0.13 and 0.28 eV), whose searches probably found different products. The other 2 weren't compared. RPBE has no dispersion term, so can put a state that dispersion binds, as it does a large adsorbed molecule, far too high. The methods' agreement is therefore also counted without it. A value “on a cluster” is a hybrid's on the slab, corrected to the named method on a cluster that is cut from it, and so isn't independent of that hybrid's."], "members": [{"member": "HCl", "r²SCAN+rVV10": -0.5, "HSE06-D3(BJ)": -0.5, "rev-vdW-DF2": -0.46, "RPBE": -0.17}, {"member": "HF", "note": "Its own record lists a doubt.", "r²SCAN+rVV10": -0.77, "HSE06-D3(BJ)": -0.72, "rev-vdW-DF2": -0.7, "RPBE": -0.45}, {"member": "H₂O", "r²SCAN+rVV10": -0.75, "CCSD(T) on a cluster": -0.72, "HSE06-D3(BJ)": -0.73, "rev-vdW-DF2": -0.69, "RPBE": -0.41, "ωB97M-V on a cluster": -0.72}], "agreement": {"margin": 0.03, "all methods but RPBE and CCSD(T) on a cluster and ωB97M-V on a cluster": {"on_each_member's_sign": {"agree": 3, "disagree": 0}, "on_each_pair's_order": {"agree": 2, "disagree": 0, "too_close_to_tell": 1}}, "all methods": {"on_each_member's_sign": {"agree": 3, "disagree": 0}, "on_each_pair's_order": {"agree": 2, "disagree": 0, "too_close_to_tell": 1}}, "HSE06-D3(BJ) against r²SCAN+rVV10": {"on_each_member's_sign": {"agree": 3, "disagree": 0}, "on_each_pair's_order": {"agree": 2, "disagree": 0, "too_close_to_tell": 1}, "mean_difference": 0.0233, "mean_absolute_difference_as_percent_of_the_mean_size": 3.5, "mean_absolute_difference_in_changes_between_members_as_percent_of_their_mean_size": 18.5}, "rev-vdW-DF2 against r²SCAN+rVV10": {"on_each_member's_sign": {"agree": 3, "disagree": 0}, "on_each_pair's_order": {"agree": 2, "disagree": 0, "too_close_to_tell": 1}, "mean_difference": 0.0567, "mean_absolute_difference_as_percent_of_the_mean_size": 8.4, "mean_absolute_difference_in_changes_between_members_as_percent_of_their_mean_size": 11.1}, "RPBE against r²SCAN+rVV10": {"on_each_member's_sign": {"agree": 3, "disagree": 0}, "on_each_pair's_order": {"agree": 2, "disagree": 0, "too_close_to_tell": 1}, "mean_difference": 0.33, "mean_absolute_difference_as_percent_of_the_mean_size": 49.0, "mean_absolute_difference_in_changes_between_members_as_percent_of_their_mean_size": 7.4}}}, {"quantity": "the reaction energy, in eV"}]}